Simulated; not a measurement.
{"formula": "IrPd3Ga4", "space_group": "R3", "property": "electric field gradients and quadrupole couplings", "method": {"name": "r²SCAN", "program": "our DFT code", "known_error": "These runs use's own PAW data, which differ from the ground state's."}, "notes": ["The gradients are for atoms at rest. Vzz is the tensor's principal value of largest size. A coupling is the size of eQVzz/h, for the isotope's tabulated quadrupole moment Q (Stone, IAEA, INDC(NDS)-0833, 2021). A site's number counts its element's sites in the structure's order.", "Spin–orbit coupling is left out, which can move the gradients at and beside Ir. In our tests it moved some heavy elements' by next to nothing, and Bi's in Bi₂Se₃ by over half."], "caution": "Some of these results are doubtful; see the notes after them.", "values": {"sites": {"Ir": {"Vzz_1e21_V_per_m2": 1.48, "asymmetry": 0.0, "Vzz_axis": "along c (towards a neighbouring Ga)", "isotope": "191Ir", "quadrupole_coupling_size_MHz": 29.2, "highest_NQR_line_MHz": 14.6}, "Pd": {"Vzz_1e21_V_per_m2": 3.76, "asymmetry": 0.35, "isotope": "105Pd", "quadrupole_coupling_size_MHz": 60.0, "highest_NQR_line_MHz": 17.6}, "Ga1": {"Vzz_1e21_V_per_m2": -10.6, "asymmetry": 0.0, "isotope": "69Ga", "quadrupole_coupling_size_MHz": 43.9, "highest_NQR_line_MHz": 21.9}, "Ga2": {"Vzz_1e21_V_per_m2": -6.77, "asymmetry": 0.81, "isotope": "69Ga", "quadrupole_coupling_size_MHz": 28.0, "highest_NQR_line_MHz": 15.4}}}, "structure": {"cell": {"a": 6.981, "c": 8.32}, "sites": [["Ir", "3a", 0, 0, 0], ["Pd", "9b", 0.0238, 0.7678, 0.4738], ["Ga", "3a", 0, 0, 0.7007], ["Ga", "9b", 0.1058, 0.3901, 0.8995]], "relaxed_in": "r²SCAN", "starting_structure": "a guess, made by putting other elements into another crystal's structure, and relaxing or resizing it with learned potentials"}, "ground_state": {"method": "r²SCAN", "program": "our DFT code", "energy_above_hull_meV_per_atom": 4, "magnetic_order": "none"}, "notes_on_the_results": {"notes": ["By Löwdin's projections in our DFT code, Ir's d orbitals hold 8.14 electrons, and dxy + dx²−y² − (dxz + dyz)/2 − dz² is +0.07, with z along the axis of Vzz. These counts move charge from anions to cations, so they compare only between sites with like neighbours, and to about 0.03 electron. A positive imbalance makes Vzz more positive, but uneven p orbitals, which aren't counted, often outweigh it.", "The gradient at Pd is what is left of large parts that cancel. In our repeats of gradients over 0.3 × 10²¹ V/m² that passed our other checks, our DFT code's and VASP's sizes differed by over a quarter at 3 of 36 sites of Pd.", "The gradient at Ir is less sure than the known error says.", "At Pd, Ga1 and Ga2, a coarser mesh of k-points may change the gradient by up to a quarter, or by 0.04 × 10²¹ V/m² where it is small.", "Where the asymmetry is near 1, Vzz's sign and axis say little."]}, "run_times": {"this_property": ["Our DFT code, r²SCAN single point with electric field gradients (8 atoms, 3,456 k-points): 56 s on 16 vCPUs (Intel Xeon).", "Our DFT code, r²SCAN single point with electric field gradients on a coarser k-mesh as a check (8 atoms, 2,000 k-points): 1.9 min on 4 vCPUs (Intel Xeon).", "Our DFT code, r²SCAN single point (8 atoms, 864 k-points): 60 s on 4 vCPUs (AMD EPYC).", "Together these used 26 vCPU-minutes."]}}